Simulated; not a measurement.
{"formula": "PbCuOsO5", "space_group": "C2/c", "property": "plasma frequency and Fermi velocity", "method": {"name": "r²SCAN+U (U = 3 eV on Cu)", "program": "The DFT code and BoltzTraP2 26.3.1", "known_error": "In our tests on 28 metals, its plasma frequencies missed the measured ones by 13% in the median and were mostly too high, most of all in the magnets Fe and FeSn, at 1.7 and 2.6 times the measured."}, "notes": ["BoltzTraP2 interpolated the bands from 387 irreducible k-points. The sums over the Fermi surface are at 300 K, without spin–orbit coupling. The plasma frequency is Drude's, unscreened. All electrons are taken to have one mean free path λ, which isn't calculated. Correlations that make electrons heavier are left out.", "These figures depend on the U, and this method can leave a real Mott insulator metallic.", "These are the figures of the magnetic order that is given, and can change much with that order.", "The remaining notes are on the crystal's structure and ground state.", "r²SCAN+U can choose the wrong magnetic order, or give one to a crystal that really has none."], "caution": "Some of these results are doubtful; see the notes after them.", "structure": {"cell": {"a": 6.944, "b": 9.46, "c": 7.398, "beta": 116.64}, "sites": [["Pb", "4e", 0, 0.3163, 0.25], ["Cu", "4e", 0, 0.6929, 0.25], ["Os", "4a", 0, 0, 0], ["O", "4e", 0, 0.0607, 0.25], ["O", "8f", 0.0918, 0.1922, 0.5864], ["O", "8f", 0.2185, 0.45, 0.9022]], "relaxed_in": "r²SCAN+U (U = 3 eV on Cu)", "starting_structure": "a calculated one from the Alexandria database"}, "values": {"plasma_frequency_eV": 0.49, "rms_fermi_velocity_1e5_m_per_s": 1.63, "resistivity_times_mean_free_path_1e-16_ohm_m2": 358, "lowest_plasma_frequency_eV": 0.28, "highest_plasma_frequency_eV": 0.59, "resistivity_times_mean_free_path_along_best_axis_1e-16_ohm_m2": 251, "resistivity_times_mean_free_path_along_worst_axis_1e-16_ohm_m2": 915}, "ground_state": {"method": "r²SCAN+U", "program": "dft", "energy_above_hull_meV_per_atom": 49, "magnetic_order": "antiferromagnetic"}, "notes_on_the_results": {"notes": ["The plasma frequency is 0.59 eV at 16° from the normal to the bc plane, 0.54 along b and 0.28 at 16° from c, with a root mean square of 0.49. On their own k-mesh, these sums have 0.047 states per eV and atom at the Fermi level.", "The resistivity times λ is 251 × 10⁻¹⁶ Ω m² at 16° from the normal to the bc plane, 301 along b and 915 at 16° from c, with a harmonic mean of 358.", "In this method it has few carriers, whose number rests on a slight overlap of the bands, so these figures are only rough.", "The remaining notes are on the crystal's structure and ground state.", "The crystal comes out as a metal with its U, which suits insulators: a U favours moments, and an order of charges or orbitals that would open a gap can be missed.", "Spin–orbit coupling takes the ground state's density of states at the Fermi level from 0.06 to 0.10 per eV per atom."]}, "run_times": {"this_property": ["r²SCAN+U single point with band energies, 6 runs (32 atoms, 240 k-points, spin-polarised): from 1.7 min (bands at 58 k-points) to 5.7 min (bands at 320 k-points) on 16 vCPUs (Intel Xeon), summing to 22 min.", "BoltzTraP2, band interpolation and Boltzmann transport, 3 runs (32 atoms, 16 bands): from 2 s (58 irreducible k-points) to 3 s (387 irreducible k-points) on 4 vCPUs (AMD EPYC), summing to 8 s.", "Together these used 5.9 vCPU-hours."]}}